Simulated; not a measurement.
{"formula": "CsSnPS4", "space_group": "Pnma", "property": "spin–orbit splittings at the band edges", "method": {"name": "r²SCAN with spin–orbit coupling", "program": "dft", "known_error": "In our tests on 11 semiconductors with no atom heavier than tellurium, r²SCAN's split-off energies were typically 5% under the measured ones (in Carrier and Wei, arXiv:cond-mat/0403409), while its gaps are usually too narrow, and its spin splittings have had only one test against measurement (Sakano et al., arXiv:1205.3005)."}, "notes": ["The bands, and so the gap, were made self-consistent with spin–orbit coupling, with no atom moved.", "The crystal has an inversion, which with time reversal keeps every level twofold, so no band's spins are split.", "Coordinates of k are in the reciprocal axes of the conventional cell.", "The remaining notes are on the crystal's structure and ground state.", "The gap in r²SCAN+rVV10 is typically 20 to 30% too narrow, by our tests."], "caution": "The crystal's structure or ground state is in some doubt; see the notes after the results.", "structure": {"cell": {"a": 18.311, "b": 6.667, "c": 6.194}, "sites": [["Cs", "4c", 0.204, 0.25, 0.1156], ["Sn", "4c", 0.5009, 0.25, 0.7867], ["P", "4c", 0.4043, 0.25, 0.3093], ["S", "4c", 0.0169, 0.25, 0.1445], ["S", "4c", 0.3522, 0.25, 0.5955], ["S", "8d", 0.1217, 0.4992, 0.6351]], "relaxed_in": "r²SCAN+rVV10", "starting_structure": "a calculated one from the Materials Project"}, "values": {"r²SCAN_gap_without_the_coupling_eV": 2.13, "r²SCAN_gap_with_the_coupling_eV": 2.12, "valence_top_at": "near k = (0.42, 0.21, 0.5)", "conduction_bottom_at": "zone-boundary point k = (0, 0, 0.5)", "valence_spin_splitting_meV": 0, "valence_spin_splitting_coefficient_α_eV_Å": 0, "conduction_spin_splitting_meV": 0, "conduction_spin_splitting_coefficient_α_eV_Å": 0}, "ground_state": {"method": "r²SCAN+rVV10", "program": "dft", "energy_above_hull_meV_per_atom": 16, "magnetic_order": "none"}, "notes_on_the_results": {"notes": ["Without the coupling, neither edge is a threefold level that lies clear of the other bands, so no split-off energy is given.", "The remaining notes are on the crystal's structure and ground state.", "The crystal's relaxation moved far from the starting structure."]}, "run_times": {"this_property": ["r²SCAN single point (28 atoms, 12 k-points): 16 s on 4 vCPUs (AMD EPYC).", "r²SCAN single point (28 atoms, 60 k-points): 12 s on 16 vCPUs (AMD EPYC).", "r²SCAN single point with band energies, 3 runs (28 atoms, 12 k-points): from 15 s (bands at 32 k-points) to 18 s (bands at 33 k-points) on 16 vCPUs (AMD EPYC), summing to 50 s.", "r²SCAN single point with band energies, 3 runs (28 atoms, 12 k-points): from 20 s (bands at 6 k-points) to 22 s (bands at 5 k-points) on 4 vCPUs (AMD EPYC), summing to 62 s.", "r²SCAN+SOC single point with band energies (28 atoms, 12 k-points, with a search for the band edges over many further k-points): 38 s on 16 vCPUs (AMD EPYC).", "Together these used 32 vCPU-minutes."]}}